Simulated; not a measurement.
{"formula": "Y2Cu4Zn3Al", "space_group": "P-4m2", "property": "Bader charges", "method": {"name": "r²SCAN, with Bader's analysis of the density", "program": "our DFT code", "known_error": "In our tests on over 100 crystals, our DFT code's and VASP's mean charges of an element differed by 0.01 e in the median, and by about 0.3 e at most, in perchlorates, where our DFT code's match a calculation with all the electrons."}, "notes": ["Sites are numbered by element in the order of the structure's list, and are given only where an element's atoms differ by 0.05 e or more.", "A Bader charge is not an oxidation state: in a salt it's usually smaller, and in an alloy it also counts how the atoms share the space.", "Our own script averages the atoms' charges, and gives any maximum of the density on a bond between two like atoms of a non-metal or metalloid to those atoms.", "Electrons between the atoms, as in an electride, count as an atom's unless the density has a maximum there."], "values": {"mean_charges_e": {"Y": 1.74, "Cu": -0.87, "Zn": -0.37, "Al": 1.13}, "charges_of_unlike_sites_e": {"Cu1": -0.39, "Cu2": -0.4, "Cu3": -1.34, "Zn1": -0.32, "Zn2": -0.4}, "mean_basin_volumes_Å3": {"Y": 15.9, "Cu": 18.4, "Zn": 16.9, "Al": 11.3}}, "structure": {"cell": {"a": 3.97, "c": 10.62}, "sites": [["Y", "2g", 0, 0.5, 0.2512], ["Cu", "1a", 0, 0, 0], ["Cu", "1b", 0.5, 0.5, 0], ["Cu", "2g", 0, 0.5, 0.6398], ["Zn", "1c", 0.5, 0.5, 0.5], ["Zn", "2g", 0, 0.5, 0.8669], ["Al", "1d", 0, 0, 0.5]], "relaxed_in": "r²SCAN", "starting_structure": "a calculated one from the Alexandria database"}, "ground_state": {"method": "r²SCAN", "program": "our DFT code", "energy_above_hull_meV_per_atom": 72, "magnetic_order": "none"}, "run_times": {"this_property": ["Our DFT code, r²SCAN single point with Bader charges (10 atoms, 588 k-points): 45 s on 4 vCPUs (AMD EPYC)."]}}